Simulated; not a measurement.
{"formula": "YCu3Mn4O12", "space_group": "Im-3", "property": "magnetic ordering temperature, exchange couplings and magnons", "method": {"name": "r²SCAN linear response, with a classical Monte Carlo", "program": "The DFT code and UppASD 6.0.2"}, "notes": ["The spins are turned slightly, with all the electrons free to relax, and the energy is mapped on E = −Σ J e·e over pairs of unit vectors, so a positive J favours parallel spins.", "The response leaves out the U with which the crystal was relaxed.", "The Curie–Weiss temperature is much rougher than an ordering temperature, and can have the wrong sign where couplings compete.", "A coupling's neighbours are the number of such pairs that an atom of its first site has, on average.", "The remaining notes are on the crystal's structure and ground state.", "r²SCAN+U can choose the wrong magnetic order, or give one to a crystal that really has none."], "caution": "Some of these results are doubtful; see the notes after them.", "values": {"curie_temperature_K": 304, "mean_field_temperature_K": 345, "curie_weiss_temperature_K": 345, "model_keeps_the_order": true, "magnon_bandwidth_meV": 89, "spin_wave_stiffness_meV_Å2": 337, "exchange_stiffness_pJ_per_m": 7.1, "mean_spins_with_what_they_induce_μB": {"Mn": 2.5}, "chief_couplings": [{"pair": "Mn–Mn", "distance_Å": 3.63, "neighbours": 6, "J_meV": 3.28}, {"pair": "Mn–Mn", "distance_Å": 5.13, "neighbours": 12, "J_meV": 4.14}, {"pair": "Mn–Mn", "distance_Å": 6.29, "neighbours": 6, "J_meV": 1.53}, {"pair": "Mn–Mn", "distance_Å": 6.29, "neighbours": 2, "J_meV": -0.11}, {"pair": "Mn–Mn", "distance_Å": 7.26, "neighbours": 6, "J_meV": 2.8}, {"pair": "Mn–Mn", "distance_Å": 8.12, "neighbours": 12, "J_meV": -0.44}, {"pair": "Mn–Mn", "distance_Å": 8.12, "neighbours": 12, "J_meV": -0.19}]}, "measured": ["Measured: Curie temperature 400 K.", "Measured: Curie temperature 394 K (CaCu3Mn4O12 type)."], "structure": {"cell": {"a": 7.259}, "sites": [["Y", "2a", 0, 0, 0], ["Cu", "6b", 0, 0.5, 0.5], ["Mn", "8c", 0.25, 0.25, 0.25], ["O", "24g", 0, 0.1782, 0.2973]], "relaxed_in": "r²SCAN+U (U = 3 eV on Cu and 1.7 eV on Mn)", "starting_structure": "a calculated one from the Materials Project"}, "ground_state": {"method": "r²SCAN+U", "program": "dft", "energy_above_hull_meV_per_atom": 5, "magnetic_order": "ferrimagnetic"}, "notes_on_the_results": {"notes": ["An oxide or a halide without a gap is often a false metal, whose couplings can be far from the real crystal's.", "In this calculation it is a metal. The moment on Cu (0.58 μB) counts as induced, and not as a spin. Induced moments are by Hirshfeld's partitioning.", "All of one atom's couplings add up to: Mn +89.1 meV. The model fades them out between 12 and 24 Å, and each sum is of the faded ones, though the chief couplings are given whole.", "In the model this order is stable against every small turn, so no spiral, canting or other order lies lower.", "The magnons are from linear spin-wave theory without anisotropy. The higher magnons would be broadened by the electrons' spin flips.", "The response is on a k-mesh of 500 points, with a smearing of 0.1 eV.", "A metal's distant couplings converge slowly. In our test on 142 metals of up to 16 atoms, by the force theorem, a k-mesh 1.5 times as fine, with the couplings faded out by 36 Å, changed the mean-field temperature by a median 1%. It changed those stiffnesses and magnon speeds that we would give as values by a median 3%, and one in ten by over 14%, and it reversed the order's stability against small turns in 9 of the metals.", "The remaining notes are on the crystal's structure and ground state.", "The crystal's relaxation began in space group Immm with 20 atoms in the primitive cell, and ended within 0.03 Å of the higher symmetry of space group Im-3.", "The ground state's Fermi level lies about 0.6 eV above a gap of about 0.4 eV, with 1 electron between them for every 20 atoms.", "The crystal comes out as a metal with its U, which suits insulators: a U favours moments, and an order of charges or orbitals that would open a gap can be missed."]}, "run_times": {"this_property": ["r²SCAN single point (20 atoms, 72 k-points, spin-polarised, light settings): 1.9 min on 4 vCPUs (AMD EPYC).", "r²SCAN single point with exchange couplings (20 atoms, 500 k-points, spin-polarised): 11 min on 16 vCPUs (Intel Xeon).", "UppASD, classical Heisenberg Monte Carlo temperature scan with the model's ground state and spin waves (4 spins and 2,424 couplings per cell, supercells of some thousands of spins): 5.5 min on 2 vCPUs (AMD EPYC).", "Together these used 3.3 vCPU-hours."]}}